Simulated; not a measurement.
{"material": "amorphous Sn₅₆Ga₂₃In₂₁ oxide", "nominal_atomic_percent": {"Ga": 8.27, "In": 7.55, "O": 64.03, "Sn": 20.14}, "how_its_cells_were_made": "The learned potential PET-MAD-S 1.6 cooled 6 melts of about 100 atoms (starting temperature 3400 to 4000 K) at 75 to 87 K/ps, with its pressure corrected to DFT's, to 45% of their starting temperature, and then to 300 K in a few ps. VASP, in r²SCAN+rVV10 without spin, then relaxed each glass's atoms and volume at 0 K. Springs kept the hot anions from pairing. So fast a quench leaves more disorder than a real glass has, and the composition may really crystallise or unmix.", "cell": "Number 5 of 6. One cell's values scatter about the glass's.", "atoms_in_the_cell": {"Ga": 9, "In": 7, "O": 64, "Sn": 20}, "structure": {"method": "A learned potential's quench, last relaxed in r²SCAN+rVV10 by our DFT code.", "cubic_cell_side_angstrom": 10.919, "positions_angstrom": {"Ga": [[7.84, 9.7, 3.58], [0.35, 2.12, 0.27], [7.47, 0.1, 8.03], [5.31, 5.69, 10.16], [8.58, 10.57, 0.27], [2.45, 0.66, 4.84], [5.93, 4.24, 4.23], [7.23, 7.73, 0.78], [3.75, 5.52, 1.98]], "In": [[5.86, 3.16, 7.83], [2.52, 7.32, 10.06], [8.16, 4.01, 10.43], [0.46, 5.26, 1.59], [10.25, 7.54, 9.5], [1.33, 9.17, 7.22], [8.26, 2.41, 2.84]], "O": [[9.56, 9.57, 2.85], [5.05, 9.44, 7.01], [2.31, 1.53, 0.21], [10.62, 4.46, 7.35], [0.73, 10.77, 4.47], [4.01, 7.17, 5.33], [3.75, 2.3, 7.43], [9.62, 4.29, 2.14], [0.71, 7.09, 0.49], [3.03, 7.14, 2.94], [0.54, 5.03, 5.0], [7.15, 0.47, 3.53], [10.81, 6.76, 3.06], [7.54, 2.47, 0.9], [4.85, 4.9, 8.57], [3.05, 0.91, 3.04], [6.85, 8.22, 4.3], [6.03, 1.07, 7.71], [5.16, 0.79, 1.35], [3.1, 0.2, 8.99], [9.37, 8.8, 10.91], [8.91, 6.56, 5.2], [9.58, 0.91, 1.21], [4.95, 2.61, 9.97], [8.48, 0.43, 9.55], [2.51, 10.55, 6.36], [2.13, 4.81, 2.91], [7.67, 3.64, 8.53], [0.31, 0.59, 9.98], [4.73, 9.67, 3.02], [2.78, 5.1, 6.24], [9.65, 1.42, 4.02], [5.77, 9.85, 9.96], [1.09, 3.96, 0.16], [3.71, 5.98, 0.19], [0.29, 1.84, 6.78], [1.73, 3.4, 8.55], [6.28, 4.69, 0.44], [6.38, 7.01, 7.1], [8.66, 1.16, 7.02], [0.65, 2.15, 2.15], [9.53, 7.47, 7.52], [1.02, 6.34, 8.79], [5.52, 7.72, 1.56], [8.52, 7.05, 1.87], [5.54, 4.38, 5.99], [0.83, 9.91, 1.42], [10.55, 10.31, 7.4], [1.09, 7.54, 5.89], [5.74, 2.71, 3.16], [4.4, 0.86, 5.22], [7.59, 9.2, 7.92], [3.27, 9.12, 0.26], [3.83, 3.6, 1.57], [3.99, 7.35, 8.5], [2.08, 2.54, 4.79], [7.27, 9.63, 1.29], [10.06, 2.83, 9.8], [1.23, 8.9, 9.3], [8.7, 9.7, 5.31], [9.61, 5.56, 10.18], [5.17, 5.63, 3.25], [7.76, 4.24, 3.95], [6.57, 7.12, 10.03]], "Sn": [[8.95, 5.74, 3.34], [5.16, 0.71, 3.42], [2.43, 2.77, 2.75], [4.57, 5.98, 6.91], [10.0, 0.37, 5.7], [4.97, 7.73, 3.58], [5.57, 2.78, 0.93], [5.75, 8.44, 8.57], [7.88, 8.07, 6.24], [10.54, 6.19, 6.38], [1.44, 3.51, 6.46], [4.26, 0.29, 7.18], [3.13, 2.21, 9.37], [10.1, 1.23, 8.47], [10.47, 8.25, 1.68], [5.11, 9.71, 0.91], [1.92, 10.44, 10.56], [0.24, 4.55, 9.32], [10.81, 0.31, 2.69], [2.18, 6.29, 4.61]]}}, "density": {"method": "The volume that VASP's r²SCAN+rVV10 gave after the learned potential's quench.", "known_error": "It was 4% from the measured density (root mean square) in 45 oxide glasses and dense films.", "g_per_cm3": 6.16}, "thermal_conductivity": {"method": "Calculated by the harmonic theory of Allen and Feldman, in r²SCAN+rVV10 without spin, by our plane-wave PAW DFT code. That relaxed the cell's atoms again at its volume, to 0.003 eV/Å, and found its force constants by perturbation theory, at 500 eV and Γ. They were interpolated to 4×4×4 wavevectors, with the long-ranged forces of the Born charges. A mode's diffusivity sums its couplings to the others by the heat flux, and we gave that sum's delta function a Gaussian's standard deviation of 1.1 meV, which is four spacings of the lower half of the modes. The modes have Bose–Einstein statistics, and the structure is frozen at every temperature. Anharmonicity, the long free paths of sound waves, any electrons' heat and a film's interfaces are left out.", "known_error": "It usually reads low, and it failed its check on films. For about 55 bulk oxide glasses at room temperature, it gave a median 0.8 of the measured value, and 0.65 to 1.1 for eight in ten. About a quarter of those were measured as diffusivities, which we multiplied by our own heat capacities. For 19 oxide and nitride films the median was 0.8 too, but that range was 0.5 to 1.6, and it predicted the changes between one laboratory's films no better than assuming none. In–Zn and In–Ga–Zn oxides read 0.45 to 0.75, and no oxide of Hf or Zr could be checked. Other temperatures are nearly unchecked, and the cold values can be much lower still, as Si₃N₄'s was at 100 K.", "at_300_k_w_per_m_k": 0.729, "along_x_y_and_z_at_300_k_w_per_m_k": [0.674, 0.73, 0.782], "by_temperature_w_per_m_k": {"100 K": 0.407, "150 K": 0.534, "200 K": 0.622, "250 K": 0.685, "300 K": 0.729, "400 K": 0.783, "500 K": 0.813, "600 K": 0.831}}, "dielectric_response": {"method": "Perturbation theory in r²SCAN+rVV10 by our DFT code, on a shifted 2×2×2 mesh, with the ions' part from the harmonic modes at Γ. One soft mode can dominate that part in a cell.", "known_error": "These weren't themselves checked against measurements. In 356 oxide cells both constants were a median 2% above those of a method in VASP, whose static constant erred by about 25% against measured oxides. That one was 1.6 to 1.8 times too high for five of nine films with much La or Zr, and only 0.4 to 0.6 of the four highest measured constants, those of Nb₂O₅, SrTa₂O₆, LaLuO₃ and a bismuth borate.", "electronic_dielectric_constant": 4.05, "static_dielectric_constant": 14.3, "mean_born_charges_e": {"Ga": 3.01, "In": 3.31, "O": -2.04, "Sn": 4.02}}, "run_times": ["r²SCAN+rVV10 relaxation, perturbation theory with a field and Allen–Feldman sums in our DFT code (100 atoms): 709 s on 16 vCPUs (AMD EPYC)."]}